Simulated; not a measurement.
{"formula": "Ba2NbWO6", "space_group": "Fm-3m", "property": "orbital make-up of the electronic states", "method": {"name": "r²SCAN+U (U = 3 eV on W), with Löwdin's projections of the states", "program": "our DFT code", "known_error": "In our tests on eleven compounds of Cr to Ni, VASP's U, which acts on other orbitals than our DFT code's, gave the d states 1 to 9 points more of the valence edge, in one made the lowest empty state another band's, and moved the d states' centre up by up to 0.4 eV and the anion's p down by up to 0.6 in the five where those were compared, while another choice of orbitals often changes a share by 10 to 60% of itself."}, "notes": ["Our DFT code projects the states on free atoms' orbitals, made orthogonal by Löwdin's method, and our own script averages over energy, so counts and shares are approximate.", "A shell's centre is the mean energy of the middle 80% of its filled states, over all its element's atoms, and its marks are the means around their 10% and 90% points. Its count includes its share of the bonds, so a formally empty shell has one too.", "What a shell has below the lowest energy that is counted, as in the 2s bands of N, O and F, is left out, so its count can be short.", "Energies are from the valence-band top, and states are counted down to −12 eV, or −17 for Ba 5p. A shell may have gaps between its marks, so its centre is a mean and needn't be a level. Weight in a distant band can pull a mark far out, and the centre too.", "The U lowers the filled states of the shell that it acts on and raises the empty ones, so these figures depend on its size.", "The shares of the highest filled and the lowest empty state are means over any states that are degenerate with them. Those within 0.3 eV can differ, since a flatter band nearby can outweigh that state.", "The rest of the states lies in shells that aren't named, such as most elements' outer s, or in no orbital, as between the atoms. Most metals' empty p shells aren't projected on, so their neighbours' counts and shares take in part of that weight.", "The empty d shell of Ba is projected on for the shares, and not for the counts.", "The d shell of Ba is wide enough to take in part of the neighbours' states, so its weight in the filled states can be too high.", "These states are calculated without spin–orbit coupling, which would split Ba 5p and W 5d.", "The remaining notes are on the crystal's structure and ground state.", "The gap in r²SCAN+U may be too narrow, but a U on Mo or W can also open a gap in a crystal that is really a metal.", "The magnetic orders were compared without spin–orbit coupling, which is strong on W, and can change which is lowest.", "r²SCAN+U can choose the wrong magnetic order, or give one to a crystal that really has none."], "caution": "The crystal's structure or ground state is in some doubt; see the notes after the results.", "structure": {"cell": {"a": 8.22}, "sites": [["Ba", "8c", 0.25, 0.25, 0.25], ["Nb", "4a", 0, 0, 0], ["W", "4b", 0.5, 0.5, 0.5], ["O", "24e", 0.2435, 0, 0]], "relaxed_in": "r²SCAN+U (U = 3 eV on W)", "starting_structure": "a calculated one from the Alexandria database"}, "values": {"filled_shells": {"Ba 5p": {"electrons_per_atom": 5.9, "centre_eV": -12.97, "lower_mark_eV": -13.3, "upper_mark_eV": -11.5}, "Nb 4d": {"electrons_per_atom": 2.6, "centre_eV": -5.73, "lower_mark_eV": -7.2, "upper_mark_eV": -2.2}, "W 5d": {"electrons_per_atom": 3.9, "centre_eV": -3.56, "lower_mark_eV": -6.7, "upper_mark_eV": -0.5}, "O 2p": {"electrons_per_atom": 5.0, "centre_eV": -4.64, "lower_mark_eV": -6.7, "upper_mark_eV": -3.1}}, "shares_within_0.3_eV_of_the_valence_band_top_percent": {"W 5d": 57, "O 2p": 40, "Ba 5d": 1, "Nb 4d": 1, "the rest": 1}, "shares_within_0.3_eV_of_the_conduction_band_bottom_percent": {"Nb 4d": 60, "W 5d": 24, "O 2p": 8, "Ba 5d": 6, "the rest": 2}, "shares_of_the_highest_filled_state_percent": {"W 5d": 57, "O 2p": 42, "the rest": 1}, "shares_of_the_lowest_empty_state_percent": {"Nb 4d": 59, "W 5d": 27, "Ba 5d": 7, "O 2p": 5, "the rest": 2}}, "ground_state": {"method": "r²SCAN+U", "program": "our DFT code", "energy_above_hull_meV_per_atom": 30, "magnetic_order": "antiferromagnetic"}, "notes_on_the_results": {"notes": ["The highest energy at which Ba 5p holds most of the states is −12.68 eV, and the next band begins 4.85 eV above that.", "The remaining notes are on the crystal's structure and ground state.", "The lowest calculated mixture of competing phases rests on the fitted energy of W, with which that metal's compounds are usually off by 0.1 eV for each of its atoms, and seldom by over 0.3. Alloys and other metal-rich compounds of W are left out in r²SCAN+U, and one of them might lower the mixture."]}, "run_times": {"this_property": ["Our DFT code, r²SCAN+U single point with density of states, 2 runs (20 atoms, 100 k-points, 700-point k-mesh for the density of states, spin-polarised): 58 s each on 16 vCPUs (AMD EPYC).", "Of these, the runs added for the analysis of the shells (methods run: r²SCAN+U) used 15 vCPU-minutes.", "Of these, the runs added for the analysis of the band edges (methods run: r²SCAN+U) used 15 vCPU-minutes.", "A calculation may also rest on runs that weren't added for it."]}}